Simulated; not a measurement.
{"formula": "La3Ga4Al2", "space_group": "C2/m", "property": "electric field gradients and quadrupole couplings", "method": {"name": "r²SCAN", "program": "dft", "known_error": "In our tests on 74 crystals, 83 quadrupole couplings of various elements lay typically 10% from the measured ones, and within 25% four times in five, though small ones can be far off."}, "notes": ["The gradients are for atoms at rest. Vzz is the tensor's principal value of largest size. A coupling is the size of eQVzz/h, for the isotope's tabulated quadrupole moment Q (Stone, IAEA, INDC(NDS)-0833, 2021). A site's number counts its element's sites in the structure's order."], "caution": "Some of these results are doubtful; see the notes after them.", "structure": {"cell": {"a": 11.728, "b": 4.335, "c": 8.761, "beta": 98.96}, "sites": [["La", "2a", 0, 0, 0], ["La", "4i", 0.3347, 0, 0.332], ["Ga", "4i", 0.0581, 0, 0.3922], ["Ga", "4i", 0.2809, 0, 0.9481], ["Al", "4i", 0.389, 0, 0.7222]], "relaxed_in": "r²SCAN", "starting_structure": "a calculated one from the Alexandria database"}, "values": {"sites": {"La1": {"Vzz_1e21_V_per_m2": 3.75, "asymmetry": 0.76, "isotope": "139La", "quadrupole_coupling_size_MHz": 18.7, "highest_NQR_line_MHz": 3.76}, "La2": {"Vzz_1e21_V_per_m2": 3.14, "asymmetry": 0.4, "isotope": "139La", "quadrupole_coupling_size_MHz": 15.7, "highest_NQR_line_MHz": 3.3}, "Ga1": {"Vzz_1e21_V_per_m2": -1.44, "asymmetry": 0.2, "isotope": "69Ga", "quadrupole_coupling_size_MHz": 5.95, "highest_NQR_line_MHz": 3.0}, "Ga2": {"Vzz_1e21_V_per_m2": -0.77, "asymmetry": 0.46, "isotope": "69Ga", "quadrupole_coupling_size_MHz": 3.17, "highest_NQR_line_MHz": 1.64}, "Al": {"Vzz_1e21_V_per_m2": 0.33, "asymmetry": 0.41, "Vzz_axis": "at 88° to its shortest bond (to Ga)", "isotope": "27Al", "quadrupole_coupling_size_MHz": 1.18, "highest_NQR_line_MHz": 0.345}}}, "ground_state": {"method": "r²SCAN", "program": "dft", "energy_above_hull_meV_per_atom": 2, "magnetic_order": "none"}, "notes_on_the_results": {"notes": ["By Löwdin's projections, Al's p orbital along the axis of Vzz holds 0.82 electrons, and the two across it 0.72 each on average. These counts move charge from anions to cations, so they compare only between sites with like neighbours, and to about 0.03 electron. In our tests an imbalance of under 0.2 electron followed the gradient poorly.", "At La1, La2, Ga1 and Ga2, a coarser mesh of k-points may change the gradient by up to a quarter, or by 0.04 × 10²¹ V/m² where it is small."]}, "run_times": {"this_property": ["r²SCAN single point with electric field gradients, 2 runs (9 atoms): 20 s (960 k-points) and 33 s (1,920 k-points) on 16 vCPUs (AMD EPYC).", "r²SCAN single point (9 atoms, 432 k-points): 14 s on 16 vCPUs (AMD EPYC).", "Together these used 18 vCPU-minutes."]}}